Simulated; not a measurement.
{"formula": "Sc", "space_group": "P6_3/mmc", "property": "relaxed structure and ground state", "method": {"name": "revPBE", "program": "dft", "in_general": "The crystal is relaxed with density functional theory in a plane-wave PAW code, using revPBE, a GGA functional, with spin. DFT starts from a learned potential's guess (PET-MAD or PET-OMat) where that lies near the starting structure, and from the starting structure too where the guess goes far. A few collinear magnetic orders are tried wherever a moment survives, and the relaxation keeps the starting symmetry unless such an order lowers it. All this is at 0 K, for perfectly ordered crystals, without zero-point energy, spin–orbit coupling, a Hubbard U or long-range dispersion forces."}, "caution": "Some of these results are doubtful; see the notes after them.", "values": {"volume_Å3_per_atom": 25.44, "density_g_per_cm3": 2.93, "formation_energy_eV_per_atom": 0.0, "band_gap_eV": 0.0, "magnetic_order": "ferromagnetic", "net_spin_moment_μB_per_formula_unit": 0.43, "largest_atomic_spin_moment_μB": 0.28}, "structure": {"cell": {"a": 3.335, "c": 5.282}, "sites": [["Sc", "2c", "1/3", "2/3", 0.25]], "relaxed_in": "revPBE", "starting_structure": "a measured one from the Crystallography Open Database", "before_relaxation": {"space_group": "P6_3/mmc", "cell": {"a": 3.309, "c": 5.268}, "sites": [["Sc", "2c", "1/3", "2/3", 0.25]]}}, "measured": ["Measured at an unlisted temperature: a = 3.309 Å and c = 5.268 Å (Saw et al., Physical Review B, 1983; COD 9011704). The relaxed volume is 1.9% larger."], "notes_on_the_results": {"notes": ["Relaxed Sc: space group P6_3/mmc, 2 atoms in the primitive cell, 25.44 Å³ per atom, 2.93 g/cm³", "Neighbours: Sc has 12 Sc (6 at 3.27 and 6 at 3.33 Å) [anticuboctahedron].", "Formation energy: 0.000 eV per atom, from hcp Sc (space group P6_3/mmc, ferromagnetic in revPBE, unlike the real metal).", "Magnetism: undecided, since the lowest states are too close to rank with confidence. One has no moments, and the results here are for another, which is ferromagnetic, with a net moment of 0.43 μB per formula unit (μ₀M = 0.198 T). The moments within atomic spheres, whose radii are about 0.4 of each atom's shortest bond and so grow with it, are Sc 0.28 μB. DFT often gives a metal weak moments that the real one lacks, so these may not be real.", "This is the lowest state found from seven collinear starts. On the structure relaxed from parallel spins, rougher runs with fewer k-points give the states these energies in meV per Sc: parallel, 0; no moments, +4.2. With each relaxed and with the full k-points, the best other state lies 2.3 meV per Sc higher.", "Band gap (revPBE): none, so it is a metal. The density of states at the Fermi level, averaged over about 0.1 eV, is 1.72 per eV per atom. Its spin polarisation is 18%, in favour of the minority spin."]}, "run_times": {"this_calculation": ["revPBE single point, 9 runs: from 2 s (2 atoms, 1,352 k-points, light settings) to 11 s (4 atoms, 784 k-points, spin-polarised, light settings) on 4 vCPUs, summing to 63 s.", "revPBE relaxation, 4 runs (2 atoms): from 4 s (2,250 k-points, 4 steps) to 23 s (5,200 k-points, spin-polarised, 4 steps) on 4 vCPUs (AMD EPYC), summing to 48 s.", "revPBE single point with band energies (2 atoms, 5,200 k-points, bands at 326 k-points, spin-polarised): 15 s on 4 vCPUs (Intel Xeon).", "Together these used 8.4 vCPU-minutes."]}}